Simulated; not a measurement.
{"formula": "NbRu3Ga2", "space_group": "P4/mmm", "property": "Bader charges", "method": {"name": "r²SCAN, with Bader's analysis of the density", "program": "our DFT code", "known_error": "In our tests on over 100 crystals, our DFT code's and VASP's mean charges of an element differed by 0.01 e in the median, and by about 0.3 e at most, in perchlorates, where our DFT code's match a calculation with all the electrons."}, "notes": ["Sites are numbered by element in the order of the structure's list, and are given only where an element's atoms differ by 0.05 e or more.", "A Bader charge is not an oxidation state: in a salt it's usually smaller, and in an alloy it also counts how the atoms share the space.", "Our own script averages the atoms' charges, and gives any maximum of the density on a bond between two like atoms of a non-metal or metalloid to those atoms.", "Electrons between the atoms, as in an electride, count as an atom's unless the density has a maximum there."], "values": {"mean_charges_e": {"Nb": 1.34, "Ru": -0.77, "Ga": 0.48}, "charges_of_unlike_sites_e": {"Ru1": -0.61, "Ru2": -0.84}, "mean_basin_volumes_Å3": {"Nb": 12.1, "Ru": 16.9, "Ga": 11.5}}, "structure": {"cell": {"a": 3.097, "c": 8.954}, "sites": [["Nb", "1a", 0, 0, 0], ["Ru", "1d", 0.5, 0.5, 0.5], ["Ru", "2h", 0.5, 0.5, 0.1706], ["Ga", "2g", 0, 0, 0.3419]], "relaxed_in": "r²SCAN", "starting_structure": "a calculated one from the Alexandria database"}, "ground_state": {"method": "r²SCAN", "program": "our DFT code", "energy_above_hull_meV_per_atom": 78, "magnetic_order": "none"}, "run_times": {"this_property": ["Our DFT code, r²SCAN single point with Bader charges (6 atoms, 968 k-points): 15 s on 4 vCPUs (AMD EPYC)."]}}